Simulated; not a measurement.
{"film": "amorphous In–Zn oxide (In:Zn = 1:2)", "defect": "none", "method": "Plane-wave PAW DFT in VASP 6.6.1, with the potentials In_d, Ga_d_GW, Zn, O and H, at 450 eV, in a periodic amorphous cell of about 72 metal atoms, made self-consistent at the one k-point (¼, ¼, ¼). Each run begins with a rough one in PBEsol, which in a charged cell gives a BRMIX warning, as it starts from neutral atoms. Every run is a single point at a structure that r²SCAN relaxed in our DFT code, in a cell that a learned potential had quenched. The O K edge is the absorption of X-rays by one O's 1s electron, in the dipole approximation, as the mean of three polarisations. The cell is made self-consistent, without spin, with a whole 1s electron or half of one taken from that O and from the cell, in the meta-GGA r²SCAN or LAK. With that density held, the empty levels are found at four special k-points. A line's energy is its level, plus the cost in total energy of the whole hole in the same functional, plus one constant for each method, which puts crystalline ZnO's highest peak at 537.6 eV, the median of seven published spectra, which span 1.1 eV. Lines are Gaussians, 1 eV wide at half height, and there are no vibrations or excitations of a second electron. Everything is for 528 to 548 eV. The edge is where the cross-section first reaches 0.25 Mb, the mean energy is weighted by it, and a peak is a maximum that stands out by 3% of the highest. An initial-state shift is the depth of r²SCAN's 1s level with no hole, less the mean in the perfect cell. The O were drawn at random. In, Ga and Zn count as bonded to O within 2.65, 2.35 and 2.5 Å, and to H within 2.45, 2.2 and 2.25, and H to O within 1.3.", "film's_making": "The film is modelled by 7 cubic, periodic and stoichiometric cells of 156 atoms, with no surface and no hydrogen of their own. A learned potential cooled each from a melt, at 10 K/ps from 1,900 to 700 K, at no pressure. 1 more of this film's cells was dropped for beginning to crystallise. r²SCAN relaxed the cells to zero pressure, though a cube keeps a shear stress of about 1 GPa, and aged them: it put a vacancy (neutral, and +2) or a proton at each O, or a hydride beside each metal atom, relaxed, undid that and relaxed again, and kept any form that was over 0.04 eV lower with no O–O or metal–metal bond. A wider search can still find lower ones. A sputtered or ALD film isn't made so, and its structure may differ.", "known_errors": "At three sites in r²SCAN with a whole hole, a 3×3×3 mesh in place of the four k-points changed the cross-section by 1% on average, and moved the edge and peaks by at most 0.1 eV, though a faint peak can come or go. No larger cell was tried, and no second code has repeated a spectrum.", "lab_check": "Six measured peaks of crystalline β-Ga₂O₃, In₂O₃ and Mg(OH)₂ were compared with our nearest ones. On the scale that we had fixed beforehand, from the highest peaks of ZnO and MgO, r²SCAN's with a whole hole were 1.0 eV off on average, or 30% of the peaks' spacing, which misses our bar of 15%. That matched different peaks of MgO, so after seeing the spectra we set the scale here on ZnO alone. On it the miss is 0.5 eV (15%) with a whole hole in either functional, which is no fresh test. Half a hole does as well on the oxides, but gives no separate first peak in the hydroxide. The heights weren't checked, and we found no measured spectrum of a film like these or of a defect.", "series": "O K edges: perfect cells of amorphous In–Zn oxide (In:Zn = 1:2)", "cell": {"name": "cell 3", "atoms": "In24 Zn48 O84", "side_Å": 12.44, "film's_density_g/cm³": 6.17}, "atoms": [{"O": "atom 86", "neighbours_(and_how_many_O_each_metal_has)": "Zn at 1.92 Å (4 O), Zn at 1.92 Å (4 O), Zn at 2.01 Å (4 O), Zn at 2.20 Å (4 O)", "initial-state_shift_in_r²SCAN_eV": 0.29, "cross-section_in_Mb_at_every_0.5_eV_from_528_eV": {"r²SCAN, whole hole": "0.00 0.00 0.00 0.00 0.00 0.02 0.06 0.15 0.31 0.55 0.78 0.99 1.21 1.30 1.05 0.76 0.64 0.66 0.67 0.64 0.61 0.54 0.39 0.33 0.34 0.36 0.39 0.38 0.38 0.43 0.47 0.47 0.45 0.46 0.48 0.48 0.47 0.48 0.49 0.49 0.47"}, "peaks_in_eV_(and_Mb)": {"r²SCAN, whole hole": "534.4 (1.31)", "r²SCAN, half a hole": "534.4 (1.51), 537.7 (0.86), 547.1 (0.57)", "LAK, whole hole": "534.3 (1.27)"}, "edge_eV": {"r²SCAN, whole hole": 531.84, "r²SCAN, half a hole": 531.73, "LAK, whole hole": 531.75}, "mean_energy_eV": {"r²SCAN, whole hole": 538.7, "r²SCAN, half a hole": 538.79, "LAK, whole hole": 538.65}}, {"O": "atom 129", "neighbours_(and_how_many_O_each_metal_has)": "Zn at 2.00 Å (4 O), Zn at 2.03 Å (5 O), In at 2.13 Å (5 O), In at 2.19 Å (5 O)", "initial-state_shift_in_r²SCAN_eV": 0.15, "cross-section_in_Mb_at_every_0.5_eV_from_528_eV": {"r²SCAN, whole hole": "0.00 0.00 0.00 0.00 0.00 0.02 0.08 0.22 0.44 0.70 1.00 1.10 0.95 0.73 0.59 0.59 0.57 0.55 0.54 0.54 0.59 0.71 0.82 0.76 0.65 0.57 0.50 0.46 0.46 0.48 0.49 0.48 0.44 0.37 0.38 0.41 0.42 0.42 0.38 0.36 0.39"}, "peaks_in_eV_(and_Mb)": {"r²SCAN, whole hole": "533.4 (1.10), 539.0 (0.82), 546.2 (0.42)", "r²SCAN, half a hole": "533.5 (1.17), 538.8 (0.94), 545.8 (0.51)", "LAK, whole hole": "533.3 (1.04), 539.0 (0.78), 543.4 (0.48), 545.9 (0.41)"}, "edge_eV": {"r²SCAN, whole hole": 531.57, "r²SCAN, half a hole": 531.37, "LAK, whole hole": 531.47}, "mean_energy_eV": {"r²SCAN, whole hole": 538.67, "r²SCAN, half a hole": 538.81, "LAK, whole hole": 538.66}}, {"O": "atom 147", "neighbours_(and_how_many_O_each_metal_has)": "Zn at 1.93 Å (4 O), Zn at 1.96 Å (4 O), In at 2.17 Å (6 O), In at 2.35 Å (6 O)", "initial-state_shift_in_r²SCAN_eV": -0.16, "cross-section_in_Mb_at_every_0.5_eV_from_528_eV": {"r²SCAN, whole hole": "0.00 0.00 0.00 0.00 0.00 0.03 0.10 0.23 0.40 0.59 0.78 0.90 0.83 0.69 0.61 0.57 0.68 0.87 0.86 0.73 0.72 0.75 0.70 0.60 0.53 0.50 0.49 0.45 0.41 0.39 0.42 0.44 0.42 0.39 0.37 0.37 0.38 0.38 0.34 0.31 0.31"}, "peaks_in_eV_(and_Mb)": {"r²SCAN, whole hole": "533.5 (0.90), 536.7 (0.90), 538.5 (0.75), 543.4 (0.45)", "r²SCAN, half a hole": "533.5 (0.89), 536.6 (0.99), 538.2 (0.96), 543.1 (0.53)", "LAK, whole hole": "533.5 (0.86), 536.6 (0.88), 538.4 (0.71), 543.5 (0.43)"}, "edge_eV": {"r²SCAN, whole hole": 531.57, "r²SCAN, half a hole": 531.3, "LAK, whole hole": 531.44}, "mean_energy_eV": {"r²SCAN, whole hole": 538.59, "r²SCAN, half a hole": 538.74, "LAK, whole hole": 538.54}}, {"O": "atom 123", "neighbours_(and_how_many_O_each_metal_has)": "Zn at 1.95 Å (4 O), Zn at 1.98 Å (4 O), In at 2.09 Å (5 O), In at 2.21 Å (5 O)", "initial-state_shift_in_r²SCAN_eV": 0.04, "cross-section_in_Mb_at_every_0.5_eV_from_528_eV": {"r²SCAN, whole hole": "0.00 0.00 0.00 0.00 0.00 0.02 0.07 0.17 0.33 0.56 0.74 0.74 0.70 0.65 0.71 0.81 0.84 0.84 0.81 0.84 0.80 0.74 0.71 0.62 0.55 0.53 0.51 0.44 0.41 0.39 0.37 0.37 0.35 0.34 0.36 0.41 0.42 0.40 0.39 0.36 0.34"}, "peaks_in_eV_(and_Mb)": {"r²SCAN, whole hole": "533.2 (0.75), 536.3 (0.84), 537.6 (0.84), 545.8 (0.42)", "r²SCAN, half a hole": "533.4 (0.75), 537.1 (1.03), 545.5 (0.48)", "LAK, whole hole": "533.2 (0.73), 535.9 (0.83), 537.6 (0.80), 545.9 (0.41)"}, "edge_eV": {"r²SCAN, whole hole": 531.78, "r²SCAN, half a hole": 531.59, "LAK, whole hole": 531.77}, "mean_energy_eV": {"r²SCAN, whole hole": 538.7, "r²SCAN, half a hole": 538.85, "LAK, whole hole": 538.69}}, {"O": "atom 77", "neighbours_(and_how_many_O_each_metal_has)": "Zn at 1.97 Å (4 O), Zn at 1.98 Å (4 O), Zn at 2.02 Å (4 O), In at 2.16 Å (6 O)", "initial-state_shift_in_r²SCAN_eV": -0.12, "cross-section_in_Mb_at_every_0.5_eV_from_528_eV": {"r²SCAN, whole hole": "0.00 0.00 0.00 0.00 0.00 0.02 0.05 0.13 0.25 0.41 0.59 0.80 0.97 1.05 0.94 0.71 0.63 0.72 0.87 0.88 0.80 0.80 0.73 0.68 0.64 0.59 0.55 0.50 0.42 0.34 0.33 0.33 0.36 0.37 0.36 0.33 0.31 0.32 0.34 0.33 0.31"}, "peaks_in_eV_(and_Mb)": {"r²SCAN, whole hole": "534.5 (1.05), 537.2 (0.90), 544.5 (0.37)", "r²SCAN, half a hole": "534.5 (1.04), 538.1 (1.01), 544.1 (0.47)", "LAK, whole hole": "534.4 (1.05), 537.2 (0.88), 544.4 (0.36)"}, "edge_eV": {"r²SCAN, whole hole": 532.01, "r²SCAN, half a hole": 531.76, "LAK, whole hole": 531.91}, "mean_energy_eV": {"r²SCAN, whole hole": 538.54, "r²SCAN, half a hole": 538.77, "LAK, whole hole": 538.49}}, {"O": "atom 154", "neighbours_(and_how_many_O_each_metal_has)": "Zn at 2.04 Å (4 O), Zn at 2.09 Å (4 O), In at 2.11 Å (5 O), In at 2.15 Å (6 O)", "initial-state_shift_in_r²SCAN_eV": 0.13, "cross-section_in_Mb_at_every_0.5_eV_from_528_eV": {"r²SCAN, whole hole": "0.00 0.00 0.00 0.00 0.00 0.02 0.06 0.19 0.38 0.56 0.72 0.86 1.08 1.26 1.09 0.80 0.63 0.54 0.56 0.57 0.59 0.64 0.57 0.45 0.39 0.42 0.46 0.46 0.45 0.42 0.40 0.40 0.41 0.39 0.39 0.40 0.39 0.36 0.37 0.36 0.33"}, "peaks_in_eV_(and_Mb)": {"r²SCAN, whole hole": "534.5 (1.26), 538.5 (0.64), 541.1 (0.46)", "r²SCAN, half a hole": "534.6 (1.39), 538.2 (0.78), 540.5 (0.58)", "LAK, whole hole": "534.5 (1.25), 538.5 (0.60), 541.4 (0.44)"}, "edge_eV": {"r²SCAN, whole hole": 531.68, "r²SCAN, half a hole": 531.4, "LAK, whole hole": 531.64}, "mean_energy_eV": {"r²SCAN, whole hole": 538.46, "r²SCAN, half a hole": 538.52, "LAK, whole hole": 538.42}}, {"O": "atom 82", "neighbours_(and_how_many_O_each_metal_has)": "Zn at 1.94 Å (4 O), Zn at 1.98 Å (4 O), Zn at 2.00 Å (4 O), In at 2.16 Å (6 O)", "initial-state_shift_in_r²SCAN_eV": 0.4, "cross-section_in_Mb_at_every_0.5_eV_from_528_eV": {"r²SCAN, whole hole": "0.00 0.00 0.00 0.00 0.00 0.00 0.02 0.06 0.16 0.34 0.63 0.96 1.19 1.16 0.95 0.88 0.83 0.72 0.74 0.83 0.78 0.64 0.56 0.50 0.45 0.42 0.42 0.40 0.37 0.37 0.39 0.40 0.41 0.42 0.44 0.45 0.43 0.42 0.43 0.44 0.40"}, "peaks_in_eV_(and_Mb)": {"r²SCAN, whole hole": "534.2 (1.21), 537.6 (0.84), 545.3 (0.45)", "r²SCAN, half a hole": "534.2 (1.11), 537.3 (1.01), 547.0 (0.51)", "LAK, whole hole": "534.1 (1.20), 537.5 (0.82), 545.5 (0.44)"}, "edge_eV": {"r²SCAN, whole hole": 532.29, "r²SCAN, half a hole": 532.09, "LAK, whole hole": 532.22}, "mean_energy_eV": {"r²SCAN, whole hole": 538.75, "r²SCAN, half a hole": 538.9, "LAK, whole hole": 538.69}}, {"O": "atom 124", "neighbours_(and_how_many_O_each_metal_has)": "Zn at 1.91 Å (4 O), Zn at 2.00 Å (5 O), In at 2.11 Å (6 O), Zn at 2.40 Å (5 O)", "initial-state_shift_in_r²SCAN_eV": -0.85, "cross-section_in_Mb_at_every_0.5_eV_from_528_eV": {"r²SCAN, whole hole": "0.00 0.00 0.00 0.01 0.02 0.06 0.11 0.17 0.29 0.50 0.70 0.82 1.00 0.99 0.76 0.65 0.65 0.63 0.63 0.71 0.80 0.80 0.83 0.91 0.83 0.63 0.52 0.48 0.43 0.38 0.35 0.33 0.30 0.29 0.28 0.26 0.25 0.26 0.28 0.28 0.29"}, "peaks_in_eV_(and_Mb)": {"r²SCAN, whole hole": "534.2 (1.04), 539.6 (0.91)", "r²SCAN, half a hole": "534.1 (1.06), 539.4 (1.13)", "LAK, whole hole": "534.2 (1.03), 539.5 (0.89)"}, "edge_eV": {"r²SCAN, whole hole": 531.88, "r²SCAN, half a hole": 531.71, "LAK, whole hole": 531.83}, "mean_energy_eV": {"r²SCAN, whole hole": 538.31, "r²SCAN, half a hole": 538.56, "LAK, whole hole": 538.28}}], "mean_spectrum_of_those_atoms": {"cross-section_in_Mb_at_every_0.5_eV_from_528_eV": {"r²SCAN, whole hole": "0.00 0.00 0.00 0.00 0.01 0.02 0.07 0.16 0.32 0.53 0.74 0.90 0.99 0.98 0.84 0.72 0.68 0.69 0.71 0.72 0.71 0.70 0.66 0.61 0.55 0.50 0.48 0.45 0.41 0.40 0.40 0.40 0.39 0.38 0.38 0.39 0.38 0.38 0.38 0.37 0.35", "r²SCAN, half a hole": "0.00 0.00 0.00 0.01 0.02 0.06 0.13 0.23 0.36 0.53 0.70 0.87 1.01 1.02 0.92 0.83 0.80 0.83 0.86 0.87 0.88 0.86 0.80 0.75 0.70 0.66 0.61 0.55 0.52 0.50 0.50 0.49 0.46 0.46 0.45 0.45 0.45 0.44 0.42 0.41 0.40", "LAK, whole hole": "0.00 0.00 0.00 0.00 0.01 0.03 0.08 0.18 0.34 0.55 0.74 0.88 0.97 0.95 0.80 0.70 0.67 0.67 0.68 0.68 0.67 0.66 0.63 0.58 0.52 0.48 0.46 0.43 0.40 0.39 0.39 0.40 0.39 0.37 0.37 0.38 0.38 0.37 0.37 0.36 0.35"}, "peaks_in_eV_(and_Mb)": {"r²SCAN, whole hole": "534.2 (1.01), 537.4 (0.72)", "r²SCAN, half a hole": "534.3 (1.04), 538.1 (0.88)", "LAK, whole hole": "534.2 (0.98)"}, "edge_eV": {"r²SCAN, whole hole": 531.8, "r²SCAN, half a hole": 531.6, "LAK, whole hole": 531.73}, "mean_energy_eV": {"r²SCAN, whole hole": 538.59, "r²SCAN, half a hole": 538.74, "LAK, whole hole": 538.55}}, "run_times": ["r²SCAN ground state, with core levels and field gradients, in VASP (156 atoms): 632 s on 16 vCPUs (AMD EPYC).", "r²SCAN single point with a core hole, and its absorption at that density, in VASP, 8 runs (156 atoms): 1,290 to 3,045 s each on 16 vCPUs (AMD EPYC, Intel Xeon).", "r²SCAN single point with half a core hole, and its absorption at that density, in VASP, 8 runs (156 atoms): 1,235 to 3,078 s each on 16 vCPUs (AMD EPYC, Intel Xeon).", "LAK single point with a core hole, and its absorption at that density, in VASP, 8 runs (156 atoms): 1,412 to 3,960 s each on 16 vCPUs (AMD EPYC, Intel Xeon).", "LAK ground state, with core levels and field gradients, in VASP (156 atoms): 844 s on 16 vCPUs (Intel Xeon)."]}